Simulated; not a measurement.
{"formula": "La6NiSn2", "space_group": "Fm-3m", "property": "Mössbauer parameters", "of": {"nucleus": "119Sn"}, "method": {"name": "r²SCAN", "program": "dft", "known_error": "In our tests its isomer shifts missed 27 measured ones by 0.12 mm/s on average, and its splittings were typically a quarter off, and too large for tin(II)."}, "notes": ["The parameters are for atoms at rest. Velocities are for the γ ray of 23.87 keV.", "The isomer shift is against CaSnO₃ or SnO₂, from the density at the nucleus by a straight line that is fitted to the measured shifts of 27 sites. How well it ranks similar crystals hasn't been tested.", "The values leave out spin–orbit coupling."], "caution": "The crystal's structure or ground state is in some doubt; see the notes after the results.", "values": {"sites": {"Sn": {"isomer_shift_mm_per_s": 1.79, "quadrupole_splitting_mm_per_s": 0}}}, "structure": {"cell": {"a": 10.376}, "sites": [["La", "24e", 0.2564, 0, 0], ["Ni", "4a", 0, 0, 0], ["Sn", "8c", 0.25, 0.25, 0.25]], "relaxed_in": "r²SCAN", "starting_structure": "a calculated one from the Alexandria database"}, "ground_state": {"method": "r²SCAN", "program": "dft", "energy_above_hull_meV_per_atom": 60, "magnetic_order": "none"}, "notes_on_the_results": {"notes": ["By Löwdin's projections, Sn's valence shell holds 1.42 s and 3.10 p electrons. These counts move charge from anions to cations, so they compare only between sites with like neighbours, and to about 0.03 electron. In a few test crystals an s electron was worth about +3.6 mm/s of shift, and a p electron −0.4.", "The remaining notes are on the crystal's structure and ground state.", "Another structure of this formula, one from Alexandria in space group P-62m, lies 33 meV per atom below the crystal."]}, "run_times": {"this_property": ["r²SCAN single point with electric field gradients, 2 runs (9 atoms): 32 s (9×9×9 k-mesh) and 47 s (11×11×11 k-mesh) on 4 vCPUs (Intel Xeon).", "r²SCAN single point (9 atoms, 7×7×7 k-mesh): 18 s on 4 vCPUs (Intel Xeon).", "Together these used 6.5 vCPU-minutes."]}}